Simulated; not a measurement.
{"formula": "Ti2TaPd", "space_group": "P4/mmm", "property": "electric field gradients and quadrupole couplings", "method": {"name": "r²SCAN", "program": "our DFT code", "known_error": "In our tests on 74 crystals, 83 quadrupole couplings of various elements lay typically 10% from the measured ones, and within 25% four times in five, though small ones can be far off."}, "notes": ["The gradients are for atoms at rest. Vzz is the tensor's principal value of largest size. A coupling is the size of eQVzz/h, for the isotope's tabulated quadrupole moment Q (Stone, IAEA, INDC(NDS)-0833, 2021).", "Spin–orbit coupling is left out, which can move the gradients at and beside Ta. In our tests it moved some heavy elements' by next to nothing, and Bi's in Bi₂Se₃ by over half.", "The gradient at Pd is what is left of large parts that cancel. In our repeats of gradients over 0.3 × 10²¹ V/m² that passed our other checks, our DFT code's and VASP's sizes differed by over a quarter at 3 of 36 sites of Pd and 12 of 55 of Pt."], "caution": "Some of these results are doubtful; see the notes after them.", "structure": {"cell": {"a": 3.164, "c": 6.554}, "sites": [["Ti", "2g", 0, 0, 0.2541], ["Ta", "1c", 0.5, 0.5, 0], ["Pd", "1d", 0.5, 0.5, 0.5]], "relaxed_in": "r²SCAN", "starting_structure": "a calculated one from the Alexandria database"}, "values": {"sites": {"Ti": {"Vzz_1e21_V_per_m2": 1.23, "asymmetry": 0.0, "Vzz_axis": "along c", "isotope": "49Ti", "quadrupole_coupling_size_MHz": 7.34, "highest_NQR_line_MHz": 1.57}, "Ta": {"Vzz_1e21_V_per_m2": 26.8, "asymmetry": 0.0, "isotope": "181Ta", "quadrupole_coupling_size_MHz": 2052, "highest_NQR_line_MHz": 440}, "Pd": {"Vzz_1e21_V_per_m2": -9.65, "asymmetry": 0.0, "isotope": "105Pd", "quadrupole_coupling_size_MHz": 154, "highest_NQR_line_MHz": 46.2}}}, "ground_state": {"method": "r²SCAN", "program": "our DFT code", "energy_above_hull_meV_per_atom": 25, "magnetic_order": "none"}, "notes_on_the_results": {"notes": ["At Ta and Pd, a coarser mesh of k-points may change the gradient by up to a quarter, or by 0.04 × 10²¹ V/m² where it is small."]}, "run_times": {"this_property": ["Our DFT code, r²SCAN single point with electric field gradients (4 atoms, 15,000 k-points): 13 s on 16 vCPUs (AMD EPYC).", "Our DFT code, r²SCAN single point with electric field gradients (4 atoms, 5,832 k-points): 18 s on 4 vCPUs (AMD EPYC).", "Together these used 4.7 vCPU-minutes."]}}